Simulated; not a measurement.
{"formula": "Ag2ZrCl6", "space_group": "R-3", "property": "relaxed structure and formation energy", "method": {"name": "r²SCAN+rVV10", "program": "dft"}, "notes": ["A learned potential took the relaxation's first steps, and DFT finished it. No distortion of lower symmetry was looked for, except any that an order of spins or orbitals brings, so the crystal may be unstable against one.", "The hull is built from a list of measured and predicted phases of these elements, in the same method. Most of those were relaxed by a learned potential and then loosely by DFT, which in a few left the potential's cell as it was.", "In our tests the cohesive energies of 22 transition metals missed by 0.4 eV per atom on average, and a compound carries its elements' errors in proportion.", "The formation energy is relative to fcc Ag, ω-Zr (lower in r²SCAN+rVV10 than its usual form) and Cl₂ molecules.", "r²SCAN+rVV10 puts Cu's and Ag's filled d levels too high, so such a compound's gap is typically 1 to 2 eV too narrow, and can close."], "caution": "Some of these results are doubtful; see the notes after them.", "structure": {"cell": {"a": 6.569, "c": 17.444}, "sites": [["Ag", "6c", 0, 0, 0.2099], ["Zr", "3a", 0, 0, 0], ["Cl", "18f", 0.0419, 0.326, 0.0822]], "relaxed_in": "r²SCAN+rVV10", "before_relaxation": {"source": "a calculated one, made by putting other elements into a structure from the Materials Project or the Crystallography Open Database and relaxing it with the learned potential PET-OMat", "space_group": "R-3", "cell": {"a": 6.91, "c": 18.303}, "sites": [["Ag", "6c", 0, 0, 0.2527], ["Zr", "3a", 0, 0, 0], ["Cl", "18f", 0.0172, 0.3012, 0.0794]]}}, "values": {"formation_energy_eV_per_atom": -1.502, "energy_above_hull_meV_per_atom": 0, "cohesive_energy_eV_per_atom": 3.75, "band_gap_eV": 2.93, "gap_is_direct": false, "least_direct_gap_eV": 3.04, "density_g_per_cm3": 3.97, "volume_Å3_per_atom": 24.14, "magnetic_order": "none", "dimensions_of_bonding": 3, "is_polar": false, "nearest_neighbours_Å": {"Zr–Cl": 2.48, "Ag–Cl": 2.59}, "neighbours": {"Ag": "6 Cl (3 at 2.59 and 3 at 3.01 Å) [AgCl₆ octahedron, uneven bonds, angles 71 to 113°]", "Zr": "6 Cl at 2.48 Å [ZrCl₆ octahedron]", "Cl": "1 Zr at 2.48 Å and 2 Ag at 2.59 and 3.01 Å"}, "shortest_distances_of_other_pairs_Å": {"Ag–Zr": 3.66}, "lowest_mixture_of_other_formulas": [{"formula": "ZrCl4", "space_group": "P2/c", "share_of_atoms": 0.556, "formation_energy_eV_per_atom": -2.161, "structure_is_from": "the Materials Project"}, {"formula": "AgCl", "space_group": "Fm-3m", "share_of_atoms": 0.444, "formation_energy_eV_per_atom": -0.673, "structure_is_from": "the Materials Project"}], "energy_above_that_mixture_meV_per_atom": -3}, "notes_on_the_results": {"notes": ["The crystal's relaxation moved far from the starting structure.", "Through its 6 Cl, Ag shares a face with 1 Zr, edges with 3 Ag, and corners with 3 Zr. Through its 6 Cl, Zr shares faces with 2 Ag, and corners with 6 Ag.", "The crystal's strongest bonds, judged by their lengths, formed layers before its relaxation, and now form a three-dimensional network. A bond that joins them, Ag–Cl, has shortened from 3.76 to 3.01 Å.", "Another structure of this formula, one from Alexandria in space group P2_1/c, lies 4 meV per atom below the crystal, which counts as a tie, and its volume is about 4% smaller.", "No moments survive from a start with parallel spins.", "The band gap is indirect, from a point near k = (0.12, −0.08, 0.53) to the zone-boundary point k = (0.5, 0, 0.5). The least direct gap lies at the zone-boundary point k = (0, 0.5, 1). Here k is in the reciprocal axes of the conventional cell."], "on_the_method": {"known_error": "On compounds with a large volume per atom in our tests, it missed measured formation enthalpies by 0.06 eV per atom and volumes by 1.7% on average. Its competing phases and elements may have used any of our builds. Put on one zero, their energies agreed within 0.13 meV per atom in nine of ten, but about one magnetic run in fifty ended in another state."}}, "run_times": {"relaxation_and_ground_state": ["r²SCAN+rVV10 single point (9 atoms, 50 k-points, spin-polarised): 13 s on 4 vCPUs (Intel Xeon).", "r²SCAN+rVV10 relaxation (9 atoms, 50 k-points, 9 steps): 24 s on 4 vCPUs (Intel Xeon).", "r²SCAN+rVV10 relaxation (9 atoms, 6×6×6 k-mesh, 2 steps): 7 s on 16 vCPUs (AMD EPYC).", "r²SCAN+rVV10 single point with band energies (9 atoms, 50 k-points, bands at 69 k-points): 3 s on 16 vCPUs (AMD EPYC).", "r²SCAN+rVV10 single point with band energies, 2 runs (9 atoms, 50 k-points): 14 s (bands at 30 k-points) and 18 s (bands at 59 k-points) on 4 vCPUs (Intel Xeon).", "Together these used 7.3 vCPU-minutes."]}}